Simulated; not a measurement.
{"property": "migration barrier of a dopant or an impurity", "host": "AlN", "host_structure": "wurtzite", "guest": "H", "defect": "interstitial H", "charge": -1, "unpaired_electrons": 0, "choice_of_charge": "A rough first look in r²SCAN tried the charges +1 and −1. This one was taken as the lowest of those over part of the gap. It needn't be the stable one at a given Fermi level.", "definition": "The highest point of the lowest path that was found on which the guest can travel without end in at least one direction, counted from the defect's lowest form (a form is a relaxed local minimum), at a fixed charge and spin. As for diffusion in equilibrium, the path needn't pass through that form, though a guest that starts there has to get out of it first. The guest may take a host atom's site while that atom stays beside it (within 3.3 Å for the lowest form, unless the path has a lower one, and about 4.7 Å on the way, or 0.3 Å more in the larger cell). It leaves out the energy to form the defect, and any trapping at others.", "method": "Plane-wave PAW DFT in our DFT code, on the host's r²SCAN lattice, with the supercell fixed and all atoms free. Forms were relaxed from many starts and joined by climbing-image elastic bands, in r²SCAN at 420 eV, in 96 sites with one mean-value k-point. The search then went on from its low forms and hops in 300 sites with the Γ point. In all it took 37 relaxations and 17 bands in r²SCAN. r²SCAN's barrier is from single points on the deciding structures, at 520 eV with one mean-value k-point. HSE06's adds to each of those the change from r²SCAN to HSE06 in the 96-site cell, where both relaxed the forms and the bands. HSE06 had no search of its own. The barrier has no spin polarisation. Single points at 420 eV, with the searches' k-points, then tested the lowest form and the highest saddle against r²SCAN's triplet and, if that lay under 2.5 eV above, against a start with opposite spins. Warnings about magnetism can come from those. A charged cell has a uniform background, and no correction, which would nearly cancel in a barrier. There is no zero-point, thermal, spin–orbit or added dispersion term.", "known_errors": "Against measured barriers of interstitials, r²SCAN missed 13 in covalent semiconductors, mostly silicon, by 0.11 eV on average (at worst 0.75 too low); 5 of H, Li and He in TiO₂, SnO₂ and In₂O₃ by 0.42 eV on average (at worst 1.15 too low); and 10 loosely measured ones, most in nitrides, by 0.43 eV on average (at worst 1.15 too low). HSE06 did about as well. None was of a halogen or in HfO₂, ZrO₂ or Al₂O₃, and a measured barrier can include trapping or be along a harder direction. The search can miss a lower form or path. A second one, with other random starts and twice the effort, moved 3 of 97 barriers by over 0.1 eV. VASP, on the same structures, came within 0.02 eV of 18 r²SCAN barriers of closed-shell defects in hosts with a gap, on average, and 0.11 at worst.", "migration_barrier_eV": {"r2SCAN": 1.89, "HSE06": 1.84}, "r2SCAN_barrier_is_for_travel": "along [0 0 1]", "directions": {"about": "These are r²SCAN's as relaxed, and those by extent count from form A. Directions and planes are in the conventional cell, and stand for their equivalents, which together may span more dimensions than one path does. All but the lowest had a lighter search, and so are upper bounds.", "r2SCAN_barriers_by_extent_of_travel_eV": {"along [0 0 1]": 1.89, "in all three dimensions": 2.17}}, "path": {"about": "Structures and energies here are r²SCAN's as relaxed, before the final single points, and energies count from form A. A letter stands for all of a form's copies by symmetry, and a hop may be taken either way. Up to five of the lowest forms are listed, with those on the path. Other atoms than those named may lie well off their sites.", "forms": {"A": {"r2SCAN_energy_eV": 0.0, "is": "H between the sites. Nearest to the guest are 3 Al at 1.74 to 1.75 Å."}}, "hops": [{"hop": 1, "between": ["A", "A"], "largest_moves": "H by 2.5 Å", "r2SCAN_energies_along_it_eV": [0.0, 0.8, 1.89, 1.31, 0.47, 0.0], "is_the_highest": true}], "a_sequence_of_hops_that_repeats": [1], "at_the_highest_saddle": "Nearest to the guest are 3 Al at 1.83 to 1.84 Å and 3 N at 2.04 Å."}, "r2SCAN_as_relaxed_by_sites_in_the_supercell_eV": {"96": 1.86, "300": 1.89, "96, for the larger cell's form and saddle": 1.86}, "structures": {"about": "The cells are the host's r²SCAN ones. The atoms are those within 4.5 Å of the guest, in Å from it, as r²SCAN relaxed them. The saddle needn't lie beside the lowest form.", "space_group": "P6_3mc (186)", "conventional_cell_ang": [[3.107, 0.0, 0.0], [-1.553, 2.69, 0.0], [0.0, 0.0, 4.978]], "supercell_ang": [[0.0, 0.0, 14.935], [15.533, 0.0, 0.0], [-7.767, 13.452, 0.0]], "lowest_form": ["H 0.00 0.00 0.00", "Al -1.43 -0.82 -0.57", "Al 1.43 -0.83 -0.57", "Al 0.00 1.65 -0.57", "N -1.63 0.94 -1.27", "N 0.00 -1.88 -1.27", "N 1.63 0.94 -1.27", "N -1.58 -0.91 1.36", "N 0.00 1.83 1.36", "N 1.59 -0.91 1.36", "Al 0.00 -1.79 1.90", "Al -1.55 0.89 1.90", "Al 1.55 0.89 1.90", "Al -1.57 0.90 -3.12", "Al 0.00 -1.81 -3.12", "Al 1.57 0.90 -3.12", "Al 0.00 -3.60 -0.61", "Al -3.12 1.80 -0.61", "Al 3.12 1.80 -0.61", "N -3.07 -1.77 -1.17", "N 3.07 -1.77 -1.17", "N 0.00 3.54 -1.17", "N 0.00 -3.59 1.30", "N -3.11 1.79 1.30", "N 3.11 1.79 1.30", "Al -3.12 -1.80 1.90", "Al 3.12 -1.80 1.90", "Al 0.00 3.60 1.90", "N -1.55 -0.90 -3.71", "N 1.55 -0.90 -3.71", "N 0.00 1.79 -3.71", "N -1.56 0.90 3.80", "N 0.00 -1.80 3.80", "N 1.56 0.90 3.80"], "highest_saddle": ["H 0.00 0.00 0.00", "Al 1.46 -0.84 0.73", "Al -1.46 -0.84 0.73", "Al 0.00 1.68 0.73", "N 0.00 -2.02 0.23", "N 1.75 1.01 0.23", "N -1.75 1.01 0.23", "Al 0.00 -1.81 -1.64", "Al 1.57 0.91 -1.64", "Al -1.57 0.91 -1.64", "N 1.55 -0.90 -2.25", "N -1.55 -0.90 -2.25", "N 0.00 1.79 -2.25", "N 1.54 -0.89 2.67", "N -1.54 -0.89 2.67", "N 0.00 1.78 2.67", "N 3.09 -1.78 0.22", "N 0.00 3.57 0.22", "N -3.09 -1.78 0.22", "Al 0.00 -1.80 3.26", "Al 1.56 0.90 3.26", "Al -1.56 0.90 3.26", "Al 0.00 -3.71 0.84", "Al 3.21 1.85 0.84", "Al -3.21 1.85 0.84", "Al 3.10 -1.79 -1.67", "Al -3.10 -1.79 -1.67", "Al 0.00 3.58 -1.67", "N 0.00 -3.60 -2.29", "N 3.12 1.80 -2.29", "N -3.12 1.80 -2.29"]}, "warnings_in_any_run_including_those_set_aside": {"cutoff_below_recommended": "The cutoff of 420 eV is below the recommended 500 eV."}, "run_times": ["a first look at one charge, with several r²SCAN relaxations side by side, in our DFT code (97 atoms): 92 s on 16 vCPUs (AMD EPYC).", "a stretch of the search, which is many r²SCAN relaxations and elastic bands, in our DFT code, 2 runs (97 to 301 atoms): 625 to 850 s each on 16 vCPUs (AMD EPYC).", "r²SCAN single point, in our DFT code, 2 runs (97 atoms): 12 to 16 s each on 16 vCPUs (AMD EPYC).", "r²SCAN single point, at the higher cutoff and on the finer mesh, in our DFT code, 2 runs (301 atoms): 41 to 52 s each on 16 vCPUs (AMD EPYC).", "relaxations in r²SCAN and then in HSE06, in our DFT code (97 atoms): 43 s on 16 vCPUs (AMD EPYC).", "elastic bands in r²SCAN and then in HSE06, with their ends' relaxations, in our DFT code (97 atoms): 182 s on 16 vCPUs (AMD EPYC).", "HSE06 single point, in our DFT code (97 atoms): 43 s on 16 vCPUs (AMD EPYC).", "r²SCAN single points that test a closed shell against spin-polarised states, in our DFT code, 3 runs (97 to 301 atoms): 32 to 124 s each on 16 vCPUs (AMD EPYC)."]}